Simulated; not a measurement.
{"formula": "Y2AgGe2", "space_group": "C2/m", "property": "plasma frequency and Fermi velocity", "method": {"name": "r²SCAN", "program": "The DFT code and BoltzTraP2 26.3.1", "known_error": "In our tests on 28 metals, its plasma frequencies missed the measured ones by 13% in the median and were mostly too high, most of all in the magnets Fe and FeSn, at 1.7 and 2.6 times the measured."}, "notes": ["BoltzTraP2 interpolated the bands from 796 irreducible k-points. The sums over the Fermi surface are at 300 K, without spin–orbit coupling. The plasma frequency is Drude's, unscreened. All electrons are taken to have one mean free path λ, which isn't calculated. Correlations that make electrons heavier are left out.", "These are the figures of the magnetic order that is given, and can change much with that order."], "caution": "The crystal's structure or ground state is in some doubt; see the notes after the results.", "structure": {"cell": {"a": 10.98, "b": 4.313, "c": 10.334, "beta": 117.99}, "sites": [["Y", "4i", 0.0014, 0, 0.179], ["Y", "4i", 0.1875, 0, 0.6015], ["Ag", "4i", 0.2809, 0, 0.1398], ["Ge", "4i", 0.3692, 0, 0.9263], ["Ge", "4i", 0.4737, 0, 0.611]], "relaxed_in": "r²SCAN", "starting_structure": "a calculated one from the Alexandria database"}, "values": {"plasma_frequency_eV": 2.55, "rms_fermi_velocity_1e5_m_per_s": 3.48, "resistivity_times_mean_free_path_1e-16_ohm_m2": 31.1, "lowest_plasma_frequency_eV": 2.17, "highest_plasma_frequency_eV": 3.02, "resistivity_times_mean_free_path_along_best_axis_1e-16_ohm_m2": 24.6, "resistivity_times_mean_free_path_along_worst_axis_1e-16_ohm_m2": 38.8, "spin_polarisation_of_current_percent": 18}, "ground_state": {"method": "r²SCAN", "program": "dft", "energy_above_hull_meV_per_atom": 69, "magnetic_order": "ferromagnetic", "kind_of_order_is_decided_in_this_method": false}, "notes_on_the_results": {"notes": ["The plasma frequency is 3.02 eV at 8° from a, 2.39 along b and 2.17 at 8° from the normal to the ab plane, with a root mean square of 2.55.", "The resistivity times λ is 24.6 × 10⁻¹⁶ Ω m² at 5° from a, 33.2 along b and 38.8 at 5° from the normal to the ab plane, with a harmonic mean of 31.1.", "The mean plasma frequency is 1.96 eV for the majority spin and 1.64 eV for the minority spin, which add in squares. In these sums the two spins have 0.14 and 0.31 states per eV and atom, with root-mean-square velocities of 4.84 and 2.68 × 10⁵ m/s. With one relaxation time, the current's spin polarisation is 18%, in favour of the majority spin.", "The remaining notes are on the crystal's structure and ground state.", "The magnetic order is undecided, since a rougher run with opposed spins, which are slight within the atomic spheres, ended near or below parallel spins and wasn't followed up. DFT often gives a metal weak moments that the real one lacks, so this one's may not be real."]}, "run_times": {"this_property": ["r²SCAN single point with band energies, 5 runs (10 atoms, 480 k-points, spin-polarised): from 64 s (bands at 128 k-points) to 1.8 min (bands at 320 k-points) on 16 vCPUs (Intel Xeon), summing to 7.2 min.", "BoltzTraP2, band interpolation and Boltzmann transport, 3 runs (10 atoms): from 3 s (9 bands, 128 irreducible k-points) to 6 s (11 bands, 796 irreducible k-points) on 4 vCPUs (AMD EPYC), summing to 13 s.", "Together these used 1.9 vCPU-hours."]}}